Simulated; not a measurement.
{"formula": "BaSrCuGe2Si", "space_group": "Fmmm", "property": "relaxed structure and formation energy", "method": {"name": "r²SCAN", "program": "dft", "known_error": "On alloys and other crystals with few anions or none in our tests, it missed measured formation enthalpies by 0.05 eV per atom and volumes by 1.5% on average. Its competing phases and elements may have used any of our builds. Put on one zero, their energies agreed within 0.13 meV per atom in nine of ten, but about one magnetic run in fifty ended in another state."}, "notes": ["A learned potential took the relaxation's first steps, and DFT finished it. No distortion of lower symmetry was looked for, except any that an order of spins or orbitals brings, so the crystal may be unstable against one.", "The hull is built from a list of measured and predicted phases of these elements, in the same method. Most of those were relaxed by a learned potential and then loosely by DFT, which in a few left the potential's cell as it was.", "In our tests the cohesive energies of 22 transition metals missed by 0.4 eV per atom on average, and a compound carries its elements' errors in proportion.", "The states at the Fermi level are averaged over about 0.1 eV.", "Our list of phases has no other structure of this formula, so none was compared."], "values": {"formation_energy_eV_per_atom": -0.581, "energy_above_hull_meV_per_atom": 6, "cohesive_energy_eV_per_atom": 3.94, "band_gap_eV": 0.0, "states_at_fermi_level_per_eV_per_atom": 0.16, "unenhanced_sommerfeld_coefficient_mJ_per_K2_per_mol_of_atoms": 0.38, "density_g_per_cm3": 5.14, "volume_Å3_per_atom": 24.89, "magnetic_order": "none", "dimensions_of_bonding": 3, "is_polar": false, "nearest_neighbours_Å": {"Cu–Si": 2.29, "Cu–Ge": 2.42, "Sr–Ge": 3.38, "Ba–Si": 3.45}, "neighbours": {"Ba": "2 Si at 3.45 Å, 8 Ge (4 at 3.45 and 4 at 3.48 Å), 2 Cu at 3.50 Å, 4 Sr at 4.21 Å and 2 Ba at 4.23 Å", "Sr": "4 Ge at 3.38 Å, 4 Cu at 3.42 Å, 4 Si at 3.42 Å and 4 Ba at 4.21 Å", "Cu": "1 Si at 2.29 Å, 2 Ge at 2.42 Å, 4 Sr at 3.42 Å and 2 Ba at 3.50 Å", "Ge": "1 Cu at 2.42 Å, 1 Si at 2.45 Å, 1 Ge at 2.56 Å, 2 Sr at 3.38 Å and 4 Ba (2 at 3.45 and 2 at 3.48 Å)", "Si": "1 Cu at 2.29 Å, 2 Ge at 2.45 Å, 4 Sr at 3.42 Å and 2 Ba at 3.45 Å"}, "lowest_mixture_of_other_formulas": [{"formula": "Ba2CuGe3", "space_group": "Fmmm", "share_of_atoms": 0.5, "formation_energy_eV_per_atom": -0.602, "structure_is_from": "OQMD"}, {"formula": "Sr2CuSi3", "space_group": "Fmmm", "share_of_atoms": 0.333, "formation_energy_eV_per_atom": -0.549, "structure_is_from": "OQMD"}, {"formula": "Sr2CuGe3", "space_group": "Fmmm", "share_of_atoms": 0.167, "formation_energy_eV_per_atom": -0.617, "structure_is_from": "Alexandria"}], "energy_above_that_mixture_meV_per_atom": 6}, "structure": {"cell": {"a": 8.463, "b": 9.701, "c": 14.552}, "sites": [["Ba", "8h", 0, 0.2463, 0], ["Sr", "8f", 0.25, 0.25, 0.25], ["Cu", "8i", 0, 0, 0.3286], ["Ge", "16n", 0.2477, 0, 0.4121], ["Si", "8i", 0, 0, 0.171]], "relaxed_in": "r²SCAN", "before_relaxation": {"source": "a calculated one from the Open Quantum Materials Database", "space_group": "Fmmm", "cell": {"a": 8.531, "b": 9.664, "c": 14.679}, "sites": [["Ba", "8h", 0, 0.2438, 0], ["Sr", "8f", 0.25, 0.25, 0.25], ["Cu", "8i", 0, 0, 0.3291], ["Ge", "16n", 0.2474, 0, 0.4122], ["Si", "8i", 0, 0, 0.171]]}}, "notes_on_the_results": {"notes": ["The formation energy is relative to bcc Ba, fcc Sr (ferromagnetic in r²SCAN, unlike the real metal; the moments lower that metal by about 8 meV per Sr atom), fcc Cu, diamond Ge and diamond Si.", "No moments survive from a start with parallel spins.", "It has no gap, as the valence and conduction bands overlap, by at least 0.64 eV."]}, "run_times": {"relaxation_and_ground_state": ["The learned potential PET-MAD, first guess at the structure, which DFT may not use (12 atoms): 12 s on 4 vCPUs (AMD EPYC).", "r²SCAN single point, 4 runs (12 atoms): from 17 s (32 k-points, spin-polarised) to 28 s (128 k-points, spin-polarised, light settings) on 4 vCPUs (AMD EPYC), summing to 91 s.", "r²SCAN relaxation (12 atoms, 147 k-points, 5 steps): 21 s on 16 vCPUs (AMD EPYC).", "r²SCAN single point with band energies, 3 runs (12 atoms, 144 k-points): from 9 s (bands at 137 k-points) to 28 s (bands at 419 k-points) on 16 vCPUs (AMD EPYC), summing to 47 s.", "r²SCAN single point with band energies (12 atoms, 144 k-points, bands at 26 k-points): 26 s on 4 vCPUs (AMD EPYC).", "Together these used 27 vCPU-minutes."]}}